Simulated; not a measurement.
{"formula": "Ca2MnAlO5", "space_group": "Ima2", "property": "optical response and colour of a metal", "method": {"name": "r²SCAN+U (U = 1.7 eV on Mn)", "program": "dft", "known_error": "In our tests on 21 metals, its reflectance near 633 nm missed the measured one by 4 percentage points in the median, but by 19 to 28 in copper, TiN and AuAl₂, and in an earlier test by 38 in VN."}, "notes": ["The spectrum is that of independent particles, without local fields or spin–orbit coupling. The free electrons' damping isn't calculated, but taken as 0.1 eV. The transitions between bands are smeared by 0.1 eV, and their lifetimes, which would smooth peaks and dips, are left out.", "A reflectance is a flat surface's at normal incidence, and the colour is that of its mirror reflection in daylight. They and ε are means over polarisations. The film is free-standing and has that mean ε, and the sunlight is AM1.5G. The sphere is far smaller than the wavelength, and a value for a range is a mean over photon energy. The dip is the lowest clear local minimum from 390 to 750 nm, and its place is only rough.", "These are the figures of the magnetic order that is given, and can change much with that order. The plasma energy and colour can be far off if the moments are false.", "The remaining notes are on the crystal's structure and ground state.", "r²SCAN+U can choose the wrong magnetic order, or give one to a crystal that really has none."], "caution": "Some of these results are doubtful; see the notes after them.", "structure": {"cell": {"a": 14.676, "b": 5.551, "c": 5.285}, "sites": [["Ca", "8c", 0.1108, 0.0294, 0], ["Mn", "4a", 0, 0, 0.4901], ["Al", "4b", 0.25, 0.5736, 0.0308], ["O", "4b", 0.25, 0.6445, 0.3639], ["O", "8c", 0.0135, 0.7464, 0.2417], ["O", "8c", 0.1478, 0.0709, 0.4605]], "relaxed_in": "r²SCAN+U (U = 1.7 eV on Mn)", "starting_structure": "a measured one from the Crystallography Open Database"}, "values": {"unscreened_plasma_energy_of_free_electrons_eV": null, "polarisation_of_plasmon_and_onset": "none, as they are those of the mean ε", "lowest_plasmon_eV": null, "interband_onset_eV": 0.94, "reflectance_percent": {"450 nm": 7, "550 nm": 13, "633 nm": 12, "650 nm": 12}, "permittivity_at_633_nm": {"ε1": 3.5, "ε2": 1.5}, "dip_in_reflectance": {"wavelength_nm": 440, "reflectance_percent": 7}, "interband_ε2": {"0.5 eV": 0.12, "0.75 eV": 0.68, "1 eV": 1.1, "1.25 eV": 1.2, "1.5 eV": 1.3, "2 eV": 1.5, "3 eV": 0.51, "5 eV": 1.3}, "colour_CIELAB": {"L*": 41, "a*": -4, "b*": 14, "C*": 14}, "sunlight_absorbed_by_an_opaque_piece_percent": 88, "daylight_through_a_10_nm_film_percent": 82, "width_of_hyperbolic_range_eV": 0.0, "absorption_of_a_small_sphere_in_water_um2_per_um3": {"400 to 700 nm": 7.1, "700 to 1350 nm": 3.9}, "mean_interband_ε2_from_800_to_2500_nm": 0.92}, "ground_state": {"method": "r²SCAN+U", "program": "dft", "energy_above_hull_meV_per_atom": 3, "magnetic_order": "ferromagnetic", "kind_of_order_is_decided_in_this_method": false}, "notes_on_the_results": {"notes": ["In this method it is a semimetal, whose few free carriers depend on how the Fermi level is smeared. Their plasma energy comes out about 1.5 eV (1.2 along a, 1.7 along b and 1.5 along c), which is too rough to count as a value, and the plasmon gets none either.", "Up to 8 eV, the mean ε₂ of the transitions between bands has local peaks of 1.9 at 2.3 eV and 2.6 at 5.5 eV. It first reaches 1 at 0.94 eV.", "At 633 nm, depending on the polarisation, it reflects 9% along a, 13% along b and 14% along c, a contrast of 5 points.", "Between 0.5 and 5 eV, a small sphere of it in water absorbs with its most prominent peak at 0.52 eV, where its cross-section for each volume is 23 μm² per μm³ and ε is −3.3 + 1.6i for the polarisation that absorbs most. The sphere's plasmon needs ε₁ near −3.5 and a small ε₂.", "The remaining notes are on the crystal's structure and ground state.", "The crystal comes out as a metal with its U, which suits insulators: a U favours moments, and an order of charges or orbitals that would open a gap can be missed."]}, "run_times": {"this_property": ["r²SCAN+U single point with independent-particle optics (18 atoms, 400 k-points, 100 empty bands, spin-polarised): 2.6 h on 16 vCPUs (AMD EPYC)."]}}